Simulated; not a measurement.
{"material": "amorphous La₀.₆Zr₀.₄O₁.₄₆N₀.₁₆ on GaN", "family": "amorphous insulators on GaN and silicon carbide", "design": {"channel": "GaN", "host": "La", "guest": "Zr", "share": 0.4, "nitrogen": 0.1}, "what": "band alignment of amorphous La₀.₆Zr₀.₄O₁.₄₆N₀.₁₆ on GaN(0001)", "method": "The line-up is the mean of 10 stacks in r²SCAN, and the insulator's edges are the median of 6 vibrating cells in dielectric-dependent PBE0. All were quenched with the learned potential PET-MAD. The channel's edges are HSE06's, with spin–orbit coupling. The code is our DFT code, but for the channel's lattice and spin–orbit shift and the permittivity, which are VASP's. The interfaces are abrupt, with no interlayer. A stack has a gap if r²SCAN gives it over 0.3 eV at its one k-point. The others are averaged in, and the barriers are unsound if they are the majority. The optical permittivity is from r²SCAN in VASP.", "check_against_measurements": {"summary": "Barriers for holes were compared with 18 photoemission values from three groups, mostly of simple oxides on GaN. A change of insulator within one group's values was 0.63 eV off, against 1.03 eV for predicting no change, but among the metal oxides alone it was hardly better than predicting no change. Barriers for electrons failed the same check (1.6 eV off, no better than no change), and oxynitrides, the interface's own dipole and the other properties are unchecked.", "properties": {"barrier for holes": {"bar": "missed, with an error in a change of 0.63 eV, where 0.5 was allowed and predicting no change gives 1.03", "least_change_taken_as_resolved": "0.65 eV"}}, "failed": {"barrier for electrons": "an error in a change of 1.63 eV, against a bar of 0.50 and 1.60 for predicting no change"}}, "known_limit": "Against 12 measured cases on GaN and SiC, ten of this method's conduction edges were within about 0.8 eV, as often high as low. MgO's was about 3 eV too low, and that of an oxide of Al and Ti 1.5 eV too high. So a change in the barrier for electrons between insulators was no better than predicting none.", "caveats": ["By our own rule, a cell is partly crystallised if its cations' strongest Bragg peak is over half a perfect crystal's. Glassy ones have 0.15 to 0.4 of it, and some lie between.", "The hybrid's gaps of these glasses can miss those of real films by about 2 eV either way. Silica's is 9.9 eV against a measured 8.9 (Afanas'ev and Stesmans, 2000), and MgO's barriers on GaN are 2.3 eV for holes and 0.1 for electrons, against a measured 1.2 and 2.8 (Supardan and colleagues, 2019)."], "against_photoemission": "This very pair wasn't compared. In the check's La₂O₃ on GaN, the barrier for holes is 0.97 eV below one group's measured value. Nitrogen moves the valence edge, and this design may miss by another amount.", "percent_of_stacks_with_a_gap": 100.0, "channel_gap_ev": 3.154, "values": {"electron_barrier_ev": 1.576, "hole_barrier_ev": -0.113, "insulator_gap_ev": 4.617, "density_g_cm3": 5.713, "optical_permittivity": 4.501}, "standard_errors_of_sampling": {"electron_barrier_ev": 0.132, "hole_barrier_ev": 0.139, "insulator_gap_ev": 0.04, "density_g_cm3": 0.068, "optical_permittivity": 0.068}, "partly_crystallised_but_counted_with_the_rest": {"stacks": "1 of 10", "cells_of_the_glass": "1 of 6"}, "definitions": "The barrier for holes is the channel's valence edge less the insulator's, and that for electrons is the insulator's conduction edge less the channel's. By our own rule, the glass's valence edge passes over one filled level for every 20 anions, which in oxides usually puts it 0.2 to 0.7 eV under the highest, and with nitrogen can put it further. Its conduction edge passes over up to as many empty levels that are spread over fewer than ten atoms.", "run_times": ["r²SCAN and HSE06 on the channel's crystal in our DFT code (4 atoms): 11 s on 16 vCPUs (Intel Xeon).", "melt, quench and vibrations of the glass with PET-MAD, 6 runs (97 atoms): 1,622 to 1,742 s each on 4 vCPUs (AMD EPYC).", "r²SCAN relaxation of the glass in our DFT code, 6 runs (97 atoms): 232 to 1,474 s each on 16 vCPUs (AMD EPYC, Intel Xeon).", "levels of the glass in our DFT code, once with HSE06 and twice with dielectric-dependent PBE0, 6 runs (97 atoms): 273 to 1,194 s each on 16 vCPUs (AMD EPYC, Intel Xeon).", "melt and quench of the insulator on the channel with PET-MAD, 10 runs (276 atoms): 1,231 to 2,625 s each on 16 vCPUs (AMD EPYC).", "r²SCAN relaxation of the stack in our DFT code, 10 runs (366 atoms): 362 to 1,132 s each on 16 vCPUs (AMD EPYC, Intel Xeon)."]}